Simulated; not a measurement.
{"formula": "Cr4AsP3", "space_group": "Pmm2", "property": "magnetic moments under pressure", "method": {"name": "r²SCAN, from cells of slightly less and more volume with the shape and atoms relaxed, at 0 K", "program": "dft", "known_error": "In our tests of r²SCAN on three strongly magnetic metals, the net moment's fall with pressure was within 12% of the measured one in two of them, but three times too small in YFe₂, and in 29 crystals whose d ln m/d ln V was 1 or more, another meta-GGA found no magnetic order in half, and typically differed by a factor of two in the rest."}, "notes": ["r²SCAN can give V, Cr or Mn moments that are too large, or that the real metal lacks, and may then make it far too soft. In one test, on ten metals in which a third or more of the atoms were of those elements and had at least 1 μB, three bulk moduli were 24 to 43% below the measured ones, and the rest within 18%.", "The remaining notes are on the crystal's structure and ground state.", "r²SCAN puts the magnetic metals Cr, Fe and Co too low in energy beside many of their compounds, so one that has been made can seem unstable, most of all where that element is among its competing phases.", "r²SCAN can give a metal moments that are too large, or that the real one lacks, and can choose the wrong order.", "r²SCAN's large moments on Cr made several metals' volumes over 5% too large in our tests."], "values": {"log_moment_slope_with_log_volume": 0.86, "hydrostatic_bulk_modulus_GPa": 105}, "structure": {"cell": {"a": 3.556, "b": 5.769, "c": 5.86}, "sites": [["Cr", "2g", 0, 0.2592, 0], ["Cr", "2h", 0.5, 0.2614, 0.4813], ["As", "1a", 0, 0, 0.6534], ["P", "1b", 0, 0.5, 0.3388], ["P", "1c", 0.5, 0, 0.1552], ["P", "1d", 0.5, 0.5, 0.8357]], "relaxed_in": "r²SCAN", "starting_structure": "a calculated one from the Open Quantum Materials Database"}, "ground_state": {"method": "r²SCAN", "program": "dft", "energy_above_hull_meV_per_atom": 17, "magnetic_order": "antiferromagnetic"}, "notes_on_the_results": {"notes": ["With 2% less and more volume (steps of 0.02 in ln V), and the shape and atoms relaxed, in the same magnetic order, the pressure changes by +2.17 and −2.04 GPa, which is a bulk modulus of 105 GPa. Each 1% of volume changes a by 0.30%, b by 0.22% and c by 0.47%.", "The integral of the spin density's size, which is 1.53 μB per atom, changes by −1.76% when squeezed and by +1.68% when stretched, so d ln m/d ln V is 0.86."]}, "run_times": {"this_property": ["r²SCAN relaxation in a fixed cell, 6 runs (16 atoms, 360 k-points, spin-polarised): from 23 s (2 steps) to 82 s (3 steps) on 16 vCPUs, summing to 5.0 min."]}}